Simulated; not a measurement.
{"step": "IrO(Cp)* → IrO* + (Cp)*", "abbreviations": {"Cp": "cyclopentadienyl, C5H5"}, "face": "Ir(100)", "about": "Part of a network of reactions for the thermal atomic layer deposition of Ir on itself. The slab was cut from the crystal at rev-vdW-DF2's lattice (a = 3.859 Å), and is 7.7 Å thick, with its lowest 60% of atoms held. In rev-vdW-DF2 its surface energy is 22% above that of the lowest face that was tried, (111). In rev-vdW-DF2's tests of this slab with Cl, CO and an adatom, a finer k-mesh than the energies' moved an energy of adsorption by up to 0.009 eV (0.5%), a wider cell (where the site was the same) by 0.02 eV (0.9%), and more held layers by 0.06 eV (3.3%), where the percentages are of those energies' mean size. This face is as it was cut. A real clean Ir(100) takes on a denser, nearly hexagonal top layer, which many adsorbates undo, and which wasn't calculated.", "method": "Plane-wave PAW DFT in our DFT code. rev-vdW-DF2 made the structures and vibrations, from starts that learned potentials proposed, and r²SCAN+rVV10, optB88-vdW and RPBE are single points on those structures. optB88-vdW is close kin to rev-vdW-DF2, so their agreement shows little, and RPBE has no dispersion, so it binds large fragments too weakly. A star marks what is adsorbed. Each fragment is alone in its cell on a clean face, where a film that grows is crowded and rough. Energies are electronic, with no zero-point energy unless they say so. The slab is Ir80, with its lowest 48 atoms held, in a cell of 1.19 nm² by 25 Å, with a dipole correction. Its k-mesh is 2×2 shifted for structures and 3×3 shifted for energies, which are extrapolated from a Gaussian smearing of 0.2 eV. Each energy had a search for lower electronic states. rev-vdW-DF2's also tested for a magnet, and the other methods have spin only where it found one. Wavenumbers are with the slab held still, so by the reduced mass the stretch of a bond to one of its atoms is too low, by up to about half where that atom is much the lighter. Reactants and products are each at their lowest found, and apart, from runs that aren't among those timed here. Atoms count as bonded within 1.22 times the sum of their covalent radii plus 0.1 Å, and hollows of different stacking aren't told apart.", "search": "The learned potential PET-MAD began 32 scans, and refined the lowest, which it also tried at 24 other places. Another learned potential climbed from 32 copies of the lowest tops. DFT tried 2 of the lowest paths, and a lower one may exist. Moves between sites and conformers are taken to be faster than the step. One calculator jumped between all these structures, which is the likely cause of any warning on its trajectory's energy.", "known_errors": ["Against 15 barriers of small molecules on Ru, Rh, Ir and NiAl, derived from measurements (three are those of functionals that match molecular beams, one of them RPBE), the mean absolute error was 0.41 eV (46% of the mean size) in rev-vdW-DF2, 0.50 (55%) in r²SCAN+rVV10, 0.35 (39%) in optB88-vdW and 0.16 (18%) in RPBE. On average rev-vdW-DF2 put the 7 from the gas 0.56 eV (77%) too low, the 5 splittings on the surface 0.29 eV (31%) too low and the 3 recombinations 0.28 eV (22%) too high. In rev-vdW-DF2, 29 differences between them of over 0.2 eV (0.87 on average) were 58% off, and 86% had the right sign. So rev-vdW-DF2 missed our pass mark (0.2 eV and 25%, with differences under 50% off and 85% right in sign). RPBE met it. Trends between faces are barely tested. No measured case had a halogen, a precursor or a large ligand, or was on Mo or a silicide.", "In all 26 whole reactions that were checked against tabulated enthalpies (of metal halides, carbonyls and RuO₄), all four methods put the way from the gaseous precursor to the film too far uphill, by a mean 1.6 to 1.9 eV a molecule (47% to 57% of the mean size). Their spread doesn't show this error, and how it's shared among the steps is unknown.", "A random 162 steps were searched again on PET-MAD alone, about three times as hard and from another seed. In rev-vdW-DF2 its top was over 0.1 eV lower (about 14% of a typical barrier) in 24, and that much higher in 11. Only 10 of the lower ones were converged saddles that lead to the products, and those were at most 0.5 eV lower.", "As a test of the program alone, VASP made r²SCAN+rVV10 single points on the same structures for 1099 steps of smaller fragments without spin. Its barriers differed from our DFT code's by a mean 0.004 eV (0.6% of their mean size), and by at most 0.03."], "outcome": "The top is a saddle that was converged on DFT's forces, with a negative curvature along its mode. DFT relaxations from its two sides gave the structures before and after it. Those could stop at 0.05 eV/Å, so either may be a shelf and no true minimum.", "top_above_the_reactants_eV": {"rev-vdW-DF2": 0.25, "r²SCAN+rVV10": 0.19, "optB88-vdW": 0.28, "RPBE": 0.27, "range": "0.09 eV, 36% of their mean size (0.09 eV without RPBE)"}, "reaction_energy_eV": {"rev-vdW-DF2": -1.33, "r²SCAN+rVV10": -1.44, "optB88-vdW": -1.33, "RPBE": -1.43, "range": "0.11 eV, 8% of their mean size (0.11 eV without RPBE)", "signs": "agree"}, "rates": {"about": "By transition-state theory, at kT/h over the highest in free energy of the top and the two sides, with no tunnelling, diffusion or count of equivalent paths. Where two fragments meet, a constant is per site, and is to be multiplied by both coverages. The adsorbate's atoms vibrate harmonically on a rigid slab, with imaginary modes and those under 50 cm⁻¹ raised to that, which understates the entropy of what is loosely bound.", "°C": [200, 300, 400], "forward": {"rev-vdW-DF2_zero_point_change_to_the_top_eV": -0.02, "rev-vdW-DF2_prefactor_over_the_top_at_300_°C_per_s": "7.2e+12", "log10_rate_constant_per_s": {"rev-vdW-DF2": [10.3, 10.8, 11.1], "r²SCAN+rVV10": [11.0, 11.4, 11.6], "optB88-vdW": [10.0, 10.6, 10.9], "RPBE": [10.1, 10.6, 11.0], "range": [1.0, 0.8, 0.7], "range_without_RPBE": [1.0, 0.8, 0.7]}}, "backward": {"rev-vdW-DF2_zero_point_change_to_the_top_eV": -0.02, "rev-vdW-DF2_prefactor_over_the_top_at_300_°C_per_s": "2.1e+12", "log10_rate_constant_per_s": {"rev-vdW-DF2": [-4.3, -1.4, 0.7], "r²SCAN+rVV10": [-4.9, -1.9, 0.3], "optB88-vdW": [-4.7, -1.7, 0.4], "RPBE": [-5.6, -2.5, -0.3], "range": [1.3, 1.1, 1.0], "range_without_RPBE": [0.6, 0.5, 0.4]}}}, "in_rev-vdW-DF2": {"apart": {"IrO(Cp)*": "Ir to 4 Ir; C to 1 Ir (×4)", "IrO*": "Ir to 4 Ir", "(Cp)*": "C to 1 Ir (×5)"}, "along_the_path": {"before": {"eV_against_the_top_on_the_structures_mesh": -0.25, "parting_Ir1–C10_Å": 2.1, "bonded": "Ir to 4 Ir; C to 1 Ir (×4)"}, "top": {"eV_against_the_top_on_the_structures_mesh": 0.0, "parting_Ir1–C10_Å": 2.28, "bonded": "Ir to 4 Ir; C to 1 Ir (×5)"}, "after": {"eV_against_the_top_on_the_structures_mesh": -0.38, "parting_Ir1–C10_Å": 2.81, "bonded": "Ir to 4 Ir; C to 1 Ir (×5)"}}, "at_the_top": {"bonds_to_the_slab_Å": {"Ir1–Ir(s)": [2.49, 2.5, 2.67, 2.7], "C2–Ir(s)": [2.28], "C4–Ir(s)": [2.18], "C6–Ir(s)": [2.11], "C8–Ir(s)": [2.21], "C10–Ir(s)": [2.46]}, "own_bonds_Å": {"C2–C4": 1.45, "C4–C6": 1.49, "C6–C8": 1.5, "Ir1–C10": 2.28, "C2–C10": 1.5, "C8–C10": 1.5, "Ir1–O12": 1.73}, "bader_charge_e": -0.2, "bader_charges_e": {"Ir1": 0.6, "C2": -0.11, "C4": -0.09, "C6": -0.09, "C8": -0.09, "C10": -0.15, "O12": -0.66}, "work_function_eV": {"clean": 5.81, "with_it": 5.21}, "d_band_centre_of_the_bonded_atoms_when_clean_eV": -2.02, "largest_move_of_a_slab_atom_Å": 0.2, "wavenumbers_cm-1": "136i 79 88 126 142 172 191 194 279 379 417 525 609 718 736 799 828 849 874 884 912 920 937 980 1028 1061 1178 1211 1227 1288 1305 2946 3025 3036 3073 3105", "structure_Å": "Ir1 0.00 0.00 1.76; C2 -3.33 -1.32 2.09; H3 -3.31 -2.32 2.51; C4 -4.53 -0.50 2.09; H5 -5.46 -0.83 2.55; C6 -4.16 0.93 2.05; H7 -4.75 1.64 2.64; C8 -2.67 1.00 2.14; H9 -2.25 1.77 2.79; C10 -2.17 -0.41 2.34; H11 -1.71 -0.68 3.30; O12 0.57 0.11 3.39; Ir(s) -1.61 -1.40 0.16; Ir(s) -1.69 1.40 0.19; Ir(s) 1.13 -1.42 0.04; Ir(s) 1.12 1.41 0.04; Ir(s) -4.42 -1.37 0.09; Ir(s) -4.40 1.39 0.00"}}, "notes_on_the_results": {"doubts": ["IrO(Cp)* has a ring that lies on the slab, and holds its Ir by only one carbon, so it's well on the way to splitting."]}, "run_times": ["a search for a fragment's poses with the learned potential PET-MAD (92 atoms): 964 s on 16 vCPUs (Intel Xeon).", "a search for a step's saddles with the learned potential PET-MAD (92 atoms): 1,268 s on 16 vCPUs (AMD EPYC).", "rev-vdW-DF2 search for a saddle and its ends in our DFT code, with the learned potential PET-MAD choosing the steps (92 atoms): 2,796 s on 16 vCPUs (Intel Xeon).", "rev-vdW-DF2 relaxation of a slab in our DFT code (80 atoms): 58 s on 16 vCPUs (Intel Xeon).", "rev-vdW-DF2 single point on a slab in our DFT code, with a search for lower electronic states, 3 runs (80 to 92 atoms): 29 to 641 s each on 16 vCPUs (AMD EPYC).", "r²SCAN+rVV10 single point on a slab in our DFT code, with a search for lower electronic states, 2 runs (80 to 92 atoms): 193 to 233 s each on 16 vCPUs (AMD EPYC).", "optB88-vdW single point on a slab in our DFT code, with a search for lower electronic states, 2 runs (80 to 92 atoms): 49 to 158 s each on 16 vCPUs (AMD EPYC, Intel Xeon).", "RPBE single point on a slab in our DFT code, with a search for lower electronic states, 2 runs (80 to 92 atoms): 56 to 88 s each on 16 vCPUs (AMD EPYC, Intel Xeon).", "searches for saddles and their ends with a learned potential, and not DFT (92 atoms): 33 s on one shared H100.", "rev-vdW-DF2 force constants of an adsorbate by finite differences in our DFT code, 2 runs (92 atoms): 1,046 to 1,665 s each on 16 vCPUs (Intel Xeon)."]}